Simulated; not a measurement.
{"formula": "Ba2CaGa2P4", "space_group": "C2/m", "property": "Seebeck coefficient against doping and temperature", "of": {"carriers": "electrons"}, "method": {"name": "Boltzmann equation at a constant relaxation time, on HSE06's bands with spin–orbit coupling, as our own script fitted them to its levels and r²SCAN's", "program": "The DFT code and BoltzTraP2 26.3.1", "known_error": "In our tests on 16 doped crystals with gaps under 1 eV in r²SCAN, it missed 66 measured coefficients by 20 μV/K in the median, and nine in ten by under 70."}, "notes": ["BoltzTraP2 interpolated the bands from 459 k-points that symmetry leaves distinct, and misses further points near the edges by about 2 meV.", "Each mass is that of one parabolic band with as many electrons and the same conductivity or Seebeck coefficient. Those are of the electrons alone, and count the undoped crystal's own among them.", "While one sign of carrier conducts, the coefficient depends on how the relaxation time changes with energy, and not on its length. The second set of values has scattering in proportion to the density of states, which in doped crystals missed measurements by more, nearly always falling short, and sometimes had the wrong sign.", "Doping only moves the Fermi level in the static crystal's bands, which is crude at 10²¹ per cm³. Phonon drag and polarons are left out, and whether the crystal can be so doped or so heated isn't calculated."], "caution": "Some of these results are doubtful; see the notes after them.", "structure": {"cell": {"a": 15.546, "b": 4.024, "c": 7.554, "beta": 109.68}, "sites": [["Ba", "4i", 0.1253, 0, 0.549], ["Ca", "2a", 0, 0, 0], ["Ga", "4i", 0.3331, 0, 0.0229], ["P", "4i", 0.2109, 0, 0.1758], ["P", "4i", 0.4757, 0, 0.2511]], "relaxed_in": "r²SCAN+rVV10", "starting_structure": "a calculated one from the Alexandria database"}, "values": {"net_doping_per_cm3": [1e+18, 1e+19, 1e+20, 1e+21], "seebeck_coefficient_microvolt_per_K": {"300 K": [-416, -227, -100, -13], "600 K": [-536, -342, -172, -27], "900 K": [-422, -397, -214, -41]}, "seebeck_coefficient_with_scattering_by_density_of_states_microvolt_per_K": {"300 K": [-352, -167, -31, -19], "600 K": [-450, -257, -98, -35], "900 K": [-468, -324, -153, -43]}, "seebeck_coefficient_by_axis_microvolt_per_K": {"best conducting": {"300 K": [-420, -231, -105, -15], "600 K": [-543, -349, -179, -29], "900 K": [-502, -407, -221, -43]}, "second": {"300 K": [-400, -210, -64, 21], "600 K": [-488, -294, -118, 26], "900 K": [58, -324, -154, 3]}, "third": {"300 K": [-408, -218, -87, 23], "600 K": [-512, -318, -142, 21], "900 K": [-363, -359, -175, -15]}}, "conductivity_over_relaxation_time_1e18_per_ohm_m_s": {"300 K": [0.088, 0.87, 8.2, 60], "600 K": [0.082, 0.82, 7.8, 58], "900 K": [0.12, 0.77, 7.4, 56]}, "conductivity_over_relaxation_time_by_axis_1e18_per_ohm_m_s": {"best conducting": {"300 K": [0.21, 2.1, 21, 170], "600 K": [0.21, 2.0, 20, 170], "900 K": [0.3, 2.0, 20, 160]}, "second": {"300 K": [0.036, 0.35, 2.5, 4.7], "600 K": [0.026, 0.26, 2.0, 4.5], "900 K": [0.047, 0.19, 1.5, 4.4]}, "third": {"300 K": [0.018, 0.18, 1.5, 3.6], "600 K": [0.015, 0.15, 1.3, 3.5], "900 K": [0.02, 0.12, 1.1, 3.5]}}, "undoped_seebeck_coefficient_microvolt_per_K": {"600 K": -305, "900 K": -230}, "undoped_seebeck_coefficient_with_scattering_by_density_of_states_microvolt_per_K": {"600 K": -689, "900 K": -472}, "undoped_seebeck_coefficient_by_axis_microvolt_per_K": {"best conducting": {"600 K": -552, "900 K": -408}, "second": {"600 K": 429, "900 K": 383}, "third": {"600 K": -267, "900 K": -172}}, "undoped_conductivity_over_relaxation_time_1e18_per_ohm_m_s": {"600 K": 0.0029, "900 K": 0.083}, "undoped_conductivity_over_relaxation_time_by_axis_1e18_per_ohm_m_s": {"best conducting": {"600 K": 0.006, "900 K": 0.18}, "second": {"600 K": 0.002, "900 K": 0.052}, "third": {"600 K": 0.00055, "900 K": 0.014}}, "undoped_carriers_of_each_sign_per_cm3": {"600 K": 2.5e+16, "900 K": 7.8e+17}, "fermi_level_above_the_conduction_band_bottom_eV": {"300 K": [-0.06, 0.01, 0.13, 0.44], "600 K": [-0.18, -0.06, 0.1, 0.44], "900 K": [-0.3, -0.15, 0.06, 0.44]}, "conductivity_mass_in_electron_masses": {"300 K": [0.32, 0.32, 0.34, 0.47], "600 K": [0.34, 0.35, 0.36, 0.49], "900 K": [0.37, 0.37, 0.38, 0.51]}, "seebeck_mass_in_electron_masses": {"300 K": [0.55, 0.56, 0.77, 0.43], "600 K": [0.7, 0.71, 0.8, 0.45], "900 K": [0.75, 0.75, 0.78, 0.46]}, "highest_power_factor_over_relaxation_time_1e10_W_per_m_K2_s": {"300 K": 9.5, "600 K": 25, "900 K": 37}, "doping_at_that_power_factor_per_cm3": {"300 K": 2e+20, "600 K": 2e+20, "900 K": 2e+20}, "seebeck_coefficient_at_that_power_factor_microvolt_per_K": {"300 K": -77, "600 K": -131, "900 K": -159}, "with_a_coefficient_of_at_least_100_microvolt_per_K": {"highest_power_factor_over_relaxation_time_1e10_W_per_m_K2_s": {"300 K": 8.0}, "doping_at_that_power_factor_per_cm3": {"300 K": 1e+20}, "seebeck_coefficient_at_that_power_factor_microvolt_per_K": {"300 K": -101}}, "gap_of_these_bands_eV": 0.86}, "ground_state": {"method": "r²SCAN+rVV10", "program": "dft", "energy_above_hull_meV_per_atom": 0, "magnetic_order": "none"}, "notes_on_the_results": {"notes": ["The bands are r²SCAN's, corrected by a fit to HSE06's own levels at 45 k-points. Near the edges the fit misses a point that is left out of it by about 2 meV, on average.", "The bands have a gap of 0.86 eV, against a gap of 0.49 eV in r²SCAN with spin–orbit coupling. HSE06 was made self-consistent on a thin k-mesh, which can widen a narrow gap by about 0.05 eV.", "Within 0.3 eV of their bottom, the conduction bands have minima at the zone-boundary point k = (1, 0, 0) (one valley) and at the zone-boundary point k = (1, 0, −0.5) (one valley, 0.14 eV higher). Here k is in the reciprocal axes of the conventional cell. Valleys with a barrier of under 15 meV between them count as one.", "The undoped crystal's own electrons and holes change the coefficient by 10 μV/K or more up to 10¹⁸ per cm³ at 900 K, and the second set's often at heavier doping and lower temperature too. Those values hang on the gap, and on giving electrons and holes the same relaxation time.", "The undoped values hang on the gap, and the coefficient above all on the assumption that electrons and holes have the same relaxation time. At 600 K they hold only for a perfect crystal, since a real one's defects can outnumber so few carriers. At 300 K the gap is too wide for the sums to give them.", "The values without an axis are for grains of all orientations side by side. In so low a symmetry the axes are the conductivity's principal ones, which are found anew at each doping and temperature. It can conduct under 5% as well along the second and along the third as it does at best, so the coefficient there is of little use, and a few carriers of the other sign can set it.", "The highest power factor is sought among the dopings of 10¹⁷ to 10²¹ per cm³ that give the coefficient the carriers' own sign, and leave the Fermi level within 0.5 eV of the gap. At 300 K its coefficient is under 100 μV/K in size, so the carriers' own conduction of heat would leave a poor thermoelectric.", "The remaining notes are on the crystal's structure and ground state.", "In r²SCAN+rVV10, a gap as narrow as this crystal's is often half the real one, or less."]}, "run_times": {"this_property": ["r²SCAN single point, 2 runs (9 atoms): 6 s (48 k-points) and 16 s (200 k-points) on 4 vCPUs (AMD EPYC).", "r²SCAN single point with band energies (9 atoms, 108 k-points, bands at 179 k-points): 10 s on 16 vCPUs (AMD EPYC).", "r²SCAN single point with band energies, 2 runs (9 atoms, 108 k-points): 10 s (bands at 49 k-points) and 16 s (bands at 26 k-points) on 4 vCPUs (AMD EPYC).", "r²SCAN+SOC single point with band energies, 6 runs (9 atoms, 96 k-points): from 9 s (bands at 4 k-points) to 35 s (bands at 128 k-points) on 16 vCPUs (AMD EPYC), summing to 2.2 min.", "Gaussian-process model of a hybrid's correction to the bands, 3 runs: 2 s each on 4 vCPUs (AMD EPYC), summing to 6 s.", "HSE06+SOC single point with band energies, 2 runs (9 atoms, 30 k-points, light settings): 58 s (bands at 15 k-points) and 79 s (bands at 18 k-points) on 16 vCPUs (AMD EPYC).", "BoltzTraP2, band interpolation and Boltzmann transport (9 atoms, 7 bands, 459 irreducible k-points): 6 s on 4 vCPUs (AMD EPYC).", "BoltzTraP2, band interpolation and search for valleys (9 atoms, 7 bands, 459 irreducible k-points): 5 s on 4 vCPUs (AMD EPYC).", "Together these used 79 vCPU-minutes."]}}